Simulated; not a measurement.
{"formula": "MnI2", "space_group": "P-3m1", "property": "the band gap in LAK, TASK, mTASK or HLE17, semilocal stand-ins for a hybrid", "method": {"name": "a meta-GGA made for gaps, starting from the crystal as relaxed in r²SCAN+U+rVV10 (U = 1.7 eV on Mn)", "program": "VASP 6.6.1", "settings": {"functional": "TASK"}, "run_in": "TASK", "in_general": "Each meta-GGA is self-consistent on the ground state's structure and magnetic order, without spin–orbit coupling. In our tests against measured gaps, mean errors for s–p semiconductors and wide-gap insulators were: TASK +0.1 and −0.5 eV, mTASK +0.4 and +0.5, LAK −0.2 and −2.4, HLE17 −0.3 and −1.7, and r²SCAN −0.6 and −2.5. All were low for oxides with empty d shells, and TASK averaged −0.7 in oxides and fluorides. VASP gives the levels, and our own scripts find the band edges. Any check in GPAW calls Libxc through a wrapper of our own for LAK and HLE17, and makes some of its PAW files afresh."}, "values": {"band_gap_in_TASK_in_eV": 3.2, "excess_of_the_least_direct_gap_over_the_band_gap_in_TASK_in_eV": 0.21}, "structure": {"cell": {"a": 4.144, "c": 6.843}, "sites": [["Mn", "1a", 0, 0, 0], ["I", "2d", "1/3", "2/3", 0.2438]], "relaxed_in": "r²SCAN+U+rVV10 (U = 1.7 eV on Mn)", "starting_structure": "a calculated one from the Materials Project"}, "notes_on_the_results": {"notes": ["Band gap in TASK, by VASP, on the structure and in the magnetic order that r²SCAN+U+rVV10 gave: 3.20 eV, indirect. The least direct gap is 3.42 eV. That is in the zone of the magnetic cell, which is twice as large as the crystal's primitive cell and folds its bands.", "Band gap in r²SCAN+U+rVV10 itself, by our DFT code in the ground state: 2.82 eV, indirect.", "Moments within atomic spheres in TASK: Mn 4.70 μB (r²SCAN+U+rVV10 has 4.63)."]}, "run_times": {"this_calculation": ["VASP, TASK ground state and band-edge search, including its r²SCAN start (6 atoms, 72 k-points, spin-polarised): 6.6 min on 16 vCPUs (AMD EPYC)."]}}